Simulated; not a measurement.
{"subject": "Diffusion of one Ru adatom on Rh(111) under 3% of biaxial compression", "series": ["Adatoms on Rh(111) under 3% of biaxial compression, in which the adatom changes", "Ru adatoms on Rh(111), under strain, in which the biaxial strain changes"], "substrate": "The cell has Rh₆₄ and one adatom, in 10.37 × 10.37 Å at 60°, and is 22.1 Å high. It was cut from the fcc crystal (a = 3.780 Å in PBEsol), with close-packed rows along x, and its lowest 32 atoms are held. The clean slab was relaxed in each semilocal method, also from one random shake, which found nothing lower by over 0.02 eV. No other reconstruction was tried, whatever the real face does.", "method": {"PBEsol": "Plane-wave PAW in the DFT code, with a cutoff of 420 eV (the middle of a smooth one), 3 × 3 k-points centred on Γ, Gaussian smearing of 0.15 eV extrapolated to zero, and a dipole correction. Spin is collinear, with a free moment. Each site and saddle is converged to 0.03 eV/Å on DFT's own forces, and each saddle's DFT curvature along its path is negative or nearly zero, unless a doubt says otherwise. Forces had an SCF tolerance of 1e-6 eV an atom, which is looser than the default. Each energy had the default, and the program's search for lower electronic states. In a magnetic slab that search keeps the order of the slab's moments.", "r²SCAN+rVV10": "Converged in the same way at its own lattice constant (+0.2%), with a cutoff of 450 eV. Its points began at PBEsol's, and it had no search of its own for other sites or paths.", "RPBE": "Converged in the same way at its own lattice constant (+1.9%), with a cutoff of 420 eV. Its points began at PBEsol's, and it had no search of its own for other sites or paths.", "search": "The learned potential PET-MAD-S v1.6.0 and then PET-OMat-S v1.0.0, corrected to this case's 11 PBEsol points, proposed the structures. From 6 unlike places it found 2 sites and traced 1 path between sites, and 4 exchanges with one surface atom, of which DFT followed the lowest if it came within about 0.6 eV of the hops. Every energy here is DFT's, but which sites a saddle joins, and the stability of each point in other directions, rest on that corrected potential. An exchange that DFT didn't follow can still end far below the adatom's lowest site.", "left_out": "The energies have no zero-point or thermal part, and no spin–orbit coupling. The cell is neutral, and the surface has no defects but those named."}, "known_errors": ["No measurement on a strained, capped, alloyed or partly covered metal was compared. Against 87 measured barriers on flat faces, mostly of metals, r²SCAN+rVV10's median error is 26% (0.08 eV), more often too high than too low, which misses our mark of 20%. Between cases that share an adatom or a substrate and differ by over 0.1 eV, it has the right order in 169 of 186 pairs, with a mean error of 47% of the mean difference. The measurements have errors too, and those of different laboratories sometimes differ severalfold. On the 67 that all three have, the median errors are 25% in r²SCAN+rVV10, 26% in PBEsol and 19% in RPBE.", "Against 26 measured adsorption energies of metal atoms, nearly all on metals, r²SCAN+rVV10's median error is 26% (0.53 eV; always guessing the measured median gives 15%), and it binds too strongly in 21. That misses our mark of 10%.", "A harder search from other starts, begun on another potential, was made for 24 random cases of this sort. It changed none of 31 barriers by over 0.03 eV, and 2 more had a value in only one of the searches. Rearranged structures are only met by chance, and it met one over 0.1 eV below the usual search's lowest in 1 of those cases. In one its lowest site was 1.6 eV (20%) higher.", "In 15 random cases on flat metals, two more layers with a finer k-mesh and more vacuum changed barriers by a mean of 0.01 eV (2% of their mean size) and at most 0.03 eV, and adsorption energies by a mean of 0.04 eV (1% or less of their mean size) and at most 0.14 eV. In 1 case the larger cell gave no barrier. In one more the two cells' lowest sites were unlike structures, 2.8 eV apart.", "In 11 random cases on flat metals, a wider cell changed barriers by a mean of 0.01 eV (3% of their mean size) and at most 0.07 eV, and adsorption energies by a mean of 0.04 eV (1% of their mean size) and at most 0.11 eV. In one more the two cells' lowest sites were unlike structures, 1.1 eV apart."], "meanings": "An adsorption energy is from the clean slab and the free atom, and is negative where the atom binds. A barrier for hopping is the highest saddle on the lowest route that was found from the adatom's lowest site to a copy of it, less that site's energy. A structure counts as rearranged, and not as a site, if an atom of the slab has left its place, or if the adatom lies over 2 Å below where it would touch the slab from above (by covalent radii).", "doubts": ["Some of these results are doubtful; see the notes after them."], "energies_eV": {"barrier for hopping, in the easiest direction": {"PBEsol": 0.142, "r²SCAN+rVV10": 0.122, "RPBE": 0.124}, "adsorption energy": {"PBEsol": -5.17, "r²SCAN+rVV10": -4.535, "RPBE": -3.877}}, "agreement_between_methods": ["The barrier for hopping spans 0.020 eV among these 3 methods, or 15% of their mean size.", "The adsorption energy spans 1.293 eV among these 3 methods, or 29% of their mean size.", "They agree on the sign of each energy that more than one of them gives."], "rates_per_second": {"about": "At 25, 100, 250 and 400 °C, for crossing one copy of that saddle from the site that its barrier counts from, by transition-state theory with no tunnelling or recrossing. Every method takes PBEsol's prefactors, which treat the adatom alone, on a held slab, as a quantum harmonic oscillator. The prefactors haven't been checked against measurements, and an error of 0.1 eV in a barrier changes a rate 49-fold at 25 °C and 5.6-fold at 400 °C.", "hopping, in the easiest direction": {"prefactor": "2.2e12, 2.2e12, 2.2e12, 2.2e12 (from vibrations of 2.8, 2.8 and 5.9 THz at the site, and 3.5 and 6.1 THz across the saddle)", "note": "The barrier is under 3 kT from 250 °C in r²SCAN+rVV10 and RPBE, and from 400 °C in PBEsol. The motion is then no longer by separate hops, and the rate is only a scale.", "PBEsol": "8.6e9, 2.6e10, 9.2e10, 1.9e11", "r²SCAN+rVV10": "1.9e10, 4.8e10, 1.4e11, 2.6e11", "RPBE": "1.7e10, 4.6e10, 1.4e11, 2.5e11", "fastest_over_slowest": "2.2, 1.9, 1.6, 1.4"}}, "routes_in_PBEsol": {"barrier for hopping, in the easiest direction": "Routes of this height span the whole plane. On the corrected potential one of them has 2 moves, of 1.5 and 1.5 Å, and advances by (1.3, 2.2) Å."}, "sites_and_saddles_in_PBEsol": {"lowest site": {"place": "an hcp hollow (above an atom of the second layer)", "nearest_neighbours_A": "3 Rh at 2.40", "height_over_the_clean_slab's_outermost_atom_A": 1.88, "most_displaced_atom_of_the_slab": "Rh, by 0.08 Å", "adatom's_Bader_charge_e": 0.21, "adatom's_Hirshfeld_moment_muB": 1.63, "cell's_moment_muB": 2.43, "change_in_the_work_function_eV": -0.67, "atoms_around_the_adatom_A": "Ru 0.00 0.00 0.00; Rh -1.35 0.78 -1.83; Rh 0.00 -1.55 -1.83; Rh 1.35 0.78 -1.83; Rh 0.00 3.00 -1.86; Rh -2.60 -1.50 -1.86; Rh 2.60 -1.50 -1.86; Rh 0.00 0.00 -4.08"}, "saddle of the hop": {"energy_over_the_lowest_site_eV": 0.142, "place": "a bridge", "nearest_neighbours_A": "2 Rh at 2.35", "height_over_the_clean_slab's_outermost_atom_A": 1.9, "most_displaced_atom_of_the_slab": "Rh, by 0.11 Å", "adatom's_Bader_charge_e": 0.21, "adatom's_Hirshfeld_moment_muB": 1.8, "cell's_moment_muB": 2.17, "change_in_the_work_function_eV": -0.66, "adatom's_rough_share_of_the_motion_along_the_path": 0.97, "atoms_around_the_adatom_A": "Ru 0.00 0.00 0.00; Rh 0.69 -1.18 -1.91; Rh -0.68 1.19 -1.91; Rh -1.91 -1.10 -1.79; Rh 1.93 1.12 -1.81; Rh -0.64 -3.38 -1.89; Rh -3.25 1.13 -1.89; Rh 3.27 -1.12 -1.90; Rh 0.66 3.39 -1.90; Rh 0.67 0.39 -4.11"}, "other site 1": {"energy_over_the_lowest_site_eV": -0.001, "place": "an fcc hollow (above no atom of the second layer)", "nearest_neighbours_A": "3 Rh at 2.40", "height_over_the_clean_slab's_outermost_atom_A": 1.93, "most_displaced_atom_of_the_slab": "Rh, by 0.09 Å", "adatom's_Bader_charge_e": 0.21, "adatom's_Hirshfeld_moment_muB": 1.59, "cell's_moment_muB": 2.02, "change_in_the_work_function_eV": -0.68, "atoms_around_the_adatom_A": "Ru 0.00 0.00 0.00; Rh 0.00 1.54 -1.85; Rh -1.33 -0.77 -1.85; Rh 1.33 -0.77 -1.85; Rh -2.60 1.50 -1.91; Rh 0.00 -3.01 -1.91; Rh 2.60 1.50 -1.91"}}, "clean_surface": {"work_function_eV": {"PBEsol": 5.37, "r²SCAN+rVV10": 5.32, "RPBE": 5.04}, "top_layer's_d_band_centre_from_the_Fermi_level_eV": {"PBEsol": {"Rh": -2.06}}, "largest_Hirshfeld_moment_of_an_atom_muB": {"PBEsol": 0.0, "r²SCAN+rVV10": 0.25, "RPBE": 0.0}}, "free_atom": {"moment_muB": {"PBEsol": 4.0, "r²SCAN+rVV10": 4.0, "RPBE": 4.0}}, "notes_on_the_results": {"doubts": ["The clean slab is magnetic in r²SCAN+rVV10 (up to 0.25 μB on an atom), but not in PBEsol and RPBE. That magnetism may be an error of the functional, which its values then carry."]}, "run_times": ["r²SCAN+rVV10 relaxation of a bulk metal in the DFT code (1 atoms): 9 s on 8 vCPUs (AMD EPYC).", "r²SCAN+rVV10 relaxation of a clean slab (64 atoms): 1,235 s on 16 vCPUs (AMD EPYC).", "PBEsol relaxation of a bulk metal in the DFT code (1 atoms): 8 s on 8 vCPUs (AMD EPYC).", "PBEsol relaxation of a clean slab, 2 runs (64 atoms): 168 to 600 s each on 16 vCPUs (Intel Xeon).", "search for sites and paths on the learned potential PET-MAD-S v1.6.0 (65 atoms): 209 s on 8 vCPUs (AMD EPYC).", "PBEsol single points that steer the search in the DFT code, 2 runs (65 atoms): 116 to 239 s each on 16 vCPUs (AMD EPYC, Intel Xeon).", "search for sites and paths on the learned potential PET-OMat-S v1.0.0, corrected to the DFT points so far, 2 runs (65 atoms): 93 to 129 s each on 8 vCPUs (AMD EPYC).", "PBEsol points that settle a minimum, and its search for lower states, in the DFT code, 2 runs (65 atoms): 236 to 653 s each on 16 vCPUs (AMD EPYC, Intel Xeon).", "PBEsol points that settle a saddle, and its search for lower states, in the DFT code (65 atoms): 250 s on 16 vCPUs (AMD EPYC).", "PBEsol single point of a clean slab, with the search for lower states, in the DFT code (64 atoms): 318 s on 16 vCPUs (AMD EPYC).", "PBEsol states of a free atom in the DFT code (1 atoms): 14 s on 8 vCPUs (AMD EPYC).", "PBEsol single points for the adatom's vibrations in the DFT code, 2 runs (65 atoms): 355 to 420 s each on 16 vCPUs (AMD EPYC, Intel Xeon).", "r²SCAN+rVV10 single point of a clean slab, with the search for lower states, in the DFT code (64 atoms): 575 s on 16 vCPUs (Intel Xeon).", "r²SCAN+rVV10 states of a free atom in the DFT code (1 atoms): 40 s on 8 vCPUs (AMD EPYC).", "r²SCAN+rVV10 points that settle a minimum, and its search for lower states, in the DFT code, 2 runs (65 atoms): 880 to 2,112 s each on 16 vCPUs (Intel Xeon).", "r²SCAN+rVV10 points that settle a saddle, and its search for lower states, in the DFT code (65 atoms): 2,322 s on 16 vCPUs (Intel Xeon Platinum 8488C).", "RPBE relaxation of a bulk metal in the DFT code (1 atoms): 8 s on 8 vCPUs (AMD EPYC).", "RPBE relaxation of a clean slab, 2 runs (64 atoms): 70 to 372 s each on 16 vCPUs (AMD EPYC, Intel Xeon).", "RPBE single point of a clean slab, with the search for lower states, in the DFT code (64 atoms): 419 s on 16 vCPUs (Intel Xeon).", "RPBE states of a free atom in the DFT code (1 atoms): 16 s on 8 vCPUs (AMD EPYC).", "RPBE points that settle a minimum, and its search for lower states, in the DFT code, 2 runs (65 atoms): 242 to 395 s each on 16 vCPUs (AMD EPYC, AMD EPYC 9755).", "RPBE points that settle a saddle, and its search for lower states, in the DFT code (65 atoms): 476 s on 16 vCPUs (Intel Xeon)."]}